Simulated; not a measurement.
{"material": "amorphous SiO₂/largely crystalline HfO₂ with an oxide layer of 50% B and 50% Ra", "family": "dipole layers between amorphous silica and largely crystalline hafnia", "design": {"dopant": "Ra", "codopant": "B", "share": 50}, "added_cations_1e14_per_cm2": {"B": 3.63, "Ra": 3.63}, "method": "Learned potentials made this structure. NEP89 quenched the two films, and PET-MAD relaxed them, and then, with every mass set to 25 u, melted the middle of the stack at 5000 K, held it at 3200 K for 4.5 ps, cooled it to 1400 K in 9 ps and then to 100 K, and relaxed it. r²SCAN at 500 eV (PAW, Γ point, dipole correction) then relaxed it for up to 12 steps, towards 0.12 eV/Å. Atoms tagged 0 stayed where the potentials put them, and those tagged 2 moved as one body. The undoped stacks' and crystalline oxides' values were calculated beforehand in the DFT code, with the same PAW files. A threshold shift is the vacuum step of a blank, which is the same stack with a layer of HfO₂, less this stack's.", "check_against_measurements": "This method missed its check: for six elements, differences between mean shifts were 0.32 V off, where 0.25 was allowed and predicting no change gives 0.44. That supports a large change's direction, and not its size. The other quantities are unchecked. No measured shift was compared for B. No measured shift was compared for Ra.", "limits": "There is no silicon channel, gate metal or fixed charge, and the layer was put at the interface by hand. The potentials have no explicit long-range electrostatics. PET-MAD's energies favour large dipoles more than r²SCAN's do, so it probably exaggerates differences between layers. The slab's free faces can set its gap. The melt's height is fixed by an assumed volume for each oxide, which the added thickness mostly repeats.", "note": "This is one small glass. Its step scatters from glass to glass by 0.6 to 1.2 V, depending on the layer, so only the mean of many is a prediction. A state's shares are as the DFT code divides it among the atoms, and another division would give other shares.", "zero_of_the_shifts": "The blank only adds HfO₂ to HfO₂, which should shift nothing, yet its vacuum step lies 0.26 ± 0.05 V from that of the stack with no layer, for an unknown cause. So the zero of these shifts is unsure by about that much, and those from the blank were mostly more negative than the measured ones.", "threshold_shift_of_all_cells_V": {"mean": -0.933, "standard_error": 0.08, "cells": 128, "mean_from_the_stack_with_no_layer": -0.669}, "r2SCAN": {"vacuum_step_hafnia_less_silica_eV": 0.286, "slab_gap_eV": 4.151, "highest_filled_state_shares": {"O": 0.95, "Si": 0.0, "Hf": 0.05, "Ra": 0.0, "B": 0.0}, "lowest_empty_state_shares": {"O": 0.68, "Si": 0.25, "Hf": 0.02, "Ra": 0.01, "B": 0.04}, "threshold_shift_V": -0.74, "largest_force_left_eV_per_angstrom": 0.237, "dopants": {"B": {"effective_coordination_number": 2.71, "oxygen_bond_angstrom": 1.337, "share_of_its_oxygens_on_Si": 0.45, "share_of_its_oxygens_on_Hf": 0.45}, "Ra": {"effective_coordination_number": 6.77, "oxygen_bond_angstrom": 2.788, "share_of_its_oxygens_on_Si": 0.18, "share_of_its_oxygens_on_Hf": 0.89}}, "Si_O_Si_bridges": 43, "oxygens_on_one_Si": 10, "O_O_bonds": 0}, "structure_from_the_learned_potentials": {"cell_angstrom": [10.5, 10.5, 30.0], "elements": "O O Si Si Si O O O Si O O Si O O Si O Si O Si Si O O O O O Si O Si O O O O Si O Si Si O O Si O O O O Si O O O O O O Si O O Si O O O O O O Si O Si O Si Si O O O Si Si O O O O O O O Hf O O Hf O Hf O Hf Hf O Hf O Hf Hf O O Hf O O O Hf O O O O O O Hf O O Hf O O Hf O O Hf O Hf O Hf O Hf Hf Hf O Hf O Hf O O O Hf O O O O O O O O O Hf O O Hf Ra B Ra O O B O O O O B O Ra O B O Ra O", "tags": "111000111001100110111010000111100000001000100111101011110011111010111000221111211121221112211211222122211221112111112111122122111212121122111112111111111111111111", "positions_angstrom": [[5.906, 0.426, 11.2], [0.565, 0.41, 12.902], [4.804, 7.385, 11.79], [5.177, 0.056, 7.154], [10.236, 8.836, 7.54], [8.065, 0.122, 8.853], [0.494, 9.377, 15.089], [9.53, 0.882, 10.821], [6.75, 1.618, 13.989], [1.141, 4.42, 7.933], [4.697, 5.555, 5.973], [9.446, 2.372, 14.375], [9.219, 9.406, 17.578], [2.021, 5.082, 5.569], [1.091, 3.98, 6.367], [3.547, 8.041, 10.962], [5.282, 10.129, 12.466], [6.965, 6.523, 7.117], [9.098, 10.096, 9.949], [4.797, 3.989, 9.595], [1.228, 6.247, 9.914], [5.476, 10.496, 8.717], [8.186, 6.734, 9.553], [4.266, 1.364, 6.755], [8.49, 2.088, 7.124], [3.159, 6.142, 6.099], [2.283, 10.496, 5.783], [5.201, 1.057, 9.896], [4.138, 6.53, 12.947], [1.261, 2.023, 10.813], [5.098, 4.172, 11.194], [9.384, 10.019, 6.744], [2.674, 8.983, 6.297], [4.204, 9.258, 6.874], [2.622, 1.268, 6.767], [8.585, 3.684, 6.78], [8.774, 4.814, 7.961], [2.877, 6.382, 7.686], [2.19, 0.988, 9.946], [6.706, 0.15, 6.548], [2.934, 7.616, 5.415], [1.292, 8.655, 7.129], [1.582, 8.56, 12.75], [8.154, 0.487, 7.275], [1.854, 2.555, 6.189], [8.382, 9.111, 11.003], [3.221, 4.484, 9.465], [5.903, 0.271, 13.786], [8.094, 7.122, 12.164], [9.471, 7.399, 7.347], [6.37, 4.092, 12.209], [7.084, 4.106, 6.19], [5.717, 8.586, 12.41], [0.407, 9.423, 13.488], [5.535, 2.528, 9.352], [5.844, 6.678, 10.76], [10.009, 3.853, 5.934], [5.543, 4.683, 8.337], [3.654, 10.147, 12.521], [9.474, 8.722, 13.117], [0.089, 1.544, 11.841], [10.034, 2.69, 12.864], [2.646, 9.186, 11.677], [2.164, 1.002, 8.327], [7.418, 6.315, 10.895], [2.068, 5.464, 8.75], [8.749, 3.617, 15.137], [3.682, 1.309, 10.373], [6.699, 2.584, 12.685], [8.352, 6.4, 7.979], [6.032, 5.204, 6.863], [10.206, 9.215, 9.12], [9.488, 3.326, 22.94], [1.982, 10.186, 22.321], [2.419, 6.671, 18.651], [0.606, 4.476, 16.106], [10.385, 7.383, 19.678], [0.216, 5.868, 12.197], [3.425, 8.586, 22.77], [2.57, 4.93, 20.578], [4.952, 1.516, 21.085], [1.589, 6.769, 20.429], [10.066, 8.67, 24.585], [5.851, 3.654, 21.4], [2.013, 1.591, 24.246], [3.194, 1.55, 22.583], [10.463, 0.158, 16.705], [5.067, 5.686, 21.682], [4.707, 5.65, 14.624], [4.242, 3.368, 22.736], [8.799, 1.407, 22.736], [8.156, 1.69, 19.456], [7.665, 7.307, 19.332], [6.923, 4.742, 23.481], [6.032, 10.407, 21.615], [9.717, 1.62, 18.031], [9.879, 7.02, 22.699], [7.325, 7.733, 24.511], [6.05, 6.606, 23.56], [9.862, 1.938, 20.794], [9.993, 10.161, 22.445], [1.617, 3.542, 22.447], [2.094, 8.638, 24.4], [7.3, 2.124, 21.476], [4.849, 7.669, 15.314], [0.739, 6.912, 24.16], [1.836, 6.802, 22.461], [8.62, 5.432, 17.52], [9.161, 5.795, 19.528], [7.659, 4.827, 20.65], [2.005, 5.017, 24.469], [6.596, 4.909, 17.871], [5.292, 6.242, 18.793], [3.845, 2.156, 15.998], [9.617, 3.537, 17.132], [2.57, 3.43, 18.095], [8.832, 5.23, 22.701], [1.626, 10.402, 17.605], [0.892, 3.318, 20.505], [6.276, 4.972, 13.562], [6.009, 7.198, 20.492], [3.136, 5.163, 22.761], [0.625, 3.374, 24.141], [5.746, 9.148, 19.944], [8.495, 8.529, 23.106], [10.008, 1.409, 24.428], [2.474, 3.829, 16.021], [10.338, 5.12, 21.144], [5.201, 3.817, 19.529], [7.492, 10.323, 23.104], [3.577, 5.029, 18.69], [10.029, 5.2, 24.481], [8.309, 1.197, 14.223], [5.509, 8.378, 22.323], [7.514, 7.008, 22.028], [6.341, 8.492, 16.989], [4.054, 6.753, 23.821], [4.42, 0.01, 23.008], [3.42, 5.519, 16.557], [6.841, 0.69, 18.312], [7.432, 9.273, 18.496], [8.074, 10.271, 20.358], [10.439, 4.19, 18.878], [0.8, 10.259, 24.034], [0.598, 10.034, 20.126], [5.076, 2.714, 15.996], [4.074, 1.214, 18.588], [5.313, 3.808, 16.822], [0.02, 1.855, 15.494], [5.888, 7.513, 16.19], [7.594, 4.758, 11.323], [2.975, 8.225, 20.813], [3.373, 4.25, 14.323], [6.174, 2.306, 15.306], [0.737, 6.018, 11.101], [1.862, 9.996, 10.519], [2.591, 8.11, 16.541], [6.38, 6.178, 16.16], [8.657, 8.363, 12.08], [2.241, 1.816, 20.675], [9.037, 6.143, 14.646], [7.729, 3.259, 18.234]]}, "structure_after_r2SCAN": {"cell_angstrom": [10.5, 10.5, 30.0], "elements": "O O Si Si Si O O O Si O O Si O O Si O Si O Si Si O O O O O Si O Si O O O O Si O Si Si O O Si O O O O Si O O O O O O Si O O Si O O O O O O Si O Si O Si Si O O O Si Si O O O O O O O Hf O O Hf O Hf O Hf Hf O Hf O Hf Hf O O Hf O O O Hf O O O O O O Hf O O Hf O O Hf O O Hf O Hf O Hf O Hf Hf Hf O Hf O Hf O O O Hf O O O O O O O O O Hf O O Hf Ra B Ra O O B O O O O B O Ra O B O Ra O", "tags": "111000111001100110111010000111100000001000100111101011110011111010111000221111211121221112211211222122211221112111112111122122111212121122111112111111111111111111", "positions_angstrom": [[5.99, 0.448, 11.17], [0.634, 0.477, 12.786], [4.883, 7.367, 11.888], [5.177, 0.056, 7.154], [10.236, 8.836, 7.54], [8.065, 0.122, 8.853], [0.418, 9.495, 14.988], [9.549, 0.912, 10.776], [7.046, 1.603, 13.984], [1.141, 4.42, 7.933], [4.697, 5.555, 5.973], [9.734, 2.52, 14.29], [9.444, 9.745, 17.536], [2.021, 5.082, 5.569], [1.091, 3.98, 6.367], [3.621, 8.019, 11.059], [5.454, 10.137, 12.472], [6.965, 6.523, 7.117], [9.102, 10.112, 9.944], [4.825, 3.99, 9.623], [1.227, 6.261, 9.889], [5.476, 10.496, 8.717], [8.174, 6.749, 9.53], [4.266, 1.364, 6.755], [8.49, 2.088, 7.124], [3.159, 6.142, 6.099], [2.283, 10.496, 5.783], [5.251, 1.074, 9.896], [4.284, 6.558, 13.096], [1.295, 2.046, 10.698], [5.154, 4.118, 11.22], [9.384, 10.019, 6.744], [2.674, 8.983, 6.297], [4.204, 9.258, 6.874], [2.622, 1.268, 6.767], [8.585, 3.684, 6.78], [8.774, 4.814, 7.961], [2.877, 6.382, 7.686], [2.258, 0.984, 9.941], [6.706, 0.15, 6.548], [2.934, 7.616, 5.415], [1.292, 8.655, 7.129], [1.671, 8.65, 12.79], [8.154, 0.487, 7.275], [1.854, 2.555, 6.189], [8.337, 9.13, 10.95], [3.242, 4.504, 9.472], [6.235, 0.236, 13.724], [8.178, 7.104, 12.092], [9.471, 7.399, 7.347], [6.466, 4.08, 12.219], [7.084, 4.106, 6.19], [5.845, 8.584, 12.403], [0.425, 9.511, 13.404], [5.576, 2.537, 9.321], [5.863, 6.639, 10.804], [10.009, 3.853, 5.934], [5.543, 4.683, 8.337], [3.818, 10.178, 12.547], [9.55, 8.756, 12.968], [0.136, 1.61, 11.746], [10.165, 2.816, 12.716], [2.773, 9.221, 11.735], [2.164, 1.002, 8.327], [7.438, 6.285, 10.88], [2.068, 5.464, 8.75], [9.022, 3.738, 15.046], [3.736, 1.352, 10.366], [6.855, 2.584, 12.694], [8.352, 6.4, 7.979], [6.032, 5.204, 6.863], [10.206, 9.215, 9.12], [9.819, 3.497, 22.799], [2.313, 10.357, 22.18], [2.781, 6.832, 18.499], [0.883, 4.765, 15.968], [10.781, 7.624, 19.506], [0.356, 5.978, 12.242], [3.755, 8.758, 22.629], [2.833, 5.141, 20.46], [5.39, 1.692, 20.976], [2.0, 7.044, 20.254], [10.397, 8.841, 24.444], [6.082, 3.768, 21.155], [2.344, 1.762, 24.105], [3.524, 1.721, 22.442], [10.718, 0.371, 16.559], [5.364, 5.832, 21.529], [4.936, 5.648, 14.792], [4.573, 3.539, 22.595], [9.13, 1.578, 22.594], [8.499, 1.924, 19.327], [8.031, 7.686, 19.152], [7.254, 4.913, 23.34], [6.365, 10.488, 21.453], [10.104, 1.894, 17.881], [10.21, 7.191, 22.558], [7.656, 7.904, 24.37], [6.381, 6.777, 23.419], [10.249, 2.149, 20.627], [10.324, 10.332, 22.304], [1.948, 3.713, 22.306], [2.424, 8.809, 24.259], [7.772, 2.644, 21.245], [4.806, 7.703, 15.488], [1.07, 7.084, 24.019], [2.167, 6.973, 22.32], [8.896, 5.678, 17.358], [9.474, 6.122, 19.324], [7.582, 5.339, 19.983], [2.336, 5.188, 24.328], [6.911, 5.102, 17.845], [5.505, 6.412, 18.643], [4.232, 2.334, 16.135], [9.928, 3.809, 17.041], [2.637, 3.521, 18.104], [9.163, 5.401, 22.56], [1.873, 10.406, 17.327], [1.271, 3.511, 20.286], [6.442, 5.01, 13.531], [6.377, 7.272, 20.293], [3.467, 5.334, 22.62], [0.955, 3.546, 24.0], [6.03, 9.3, 19.778], [8.826, 8.7, 22.965], [10.339, 1.58, 24.287], [2.632, 3.783, 15.941], [10.385, 5.227, 20.949], [5.41, 3.903, 19.262], [7.823, 10.494, 22.963], [3.813, 5.107, 18.558], [10.36, 5.371, 24.34], [8.639, 1.283, 14.184], [5.84, 8.549, 22.182], [7.865, 7.136, 21.873], [6.522, 8.797, 16.809], [4.385, 6.924, 23.68], [4.751, 0.182, 22.867], [3.626, 5.431, 16.513], [7.098, 0.973, 18.238], [7.605, 9.542, 18.309], [8.282, 10.58, 20.336], [10.755, 4.517, 18.715], [1.131, 10.43, 23.893], [0.902, 10.297, 19.953], [5.469, 2.844, 15.958], [4.283, 1.099, 18.497], [5.808, 4.109, 16.418], [0.463, 2.07, 15.284], [5.984, 7.728, 16.18], [7.634, 4.72, 11.23], [3.336, 8.461, 20.665], [3.618, 4.233, 14.318], [6.494, 2.183, 15.344], [0.822, 6.089, 11.121], [1.996, 9.992, 10.53], [2.318, 7.844, 16.229], [6.645, 6.478, 16.097], [8.692, 8.363, 11.99], [2.615, 2.012, 20.552], [9.01, 6.31, 14.614], [8.075, 3.463, 18.095]]}, "run_times": ["melt and quench of 2 cells with the learned potential PET-MAD, 64 runs (162 atoms): 3,363 to 5,382 s each on 4 vCPUs (AMD EPYC).", "r²SCAN relaxation, 128 runs (162 atoms): 277 to 1,927 s each on 16 vCPUs (AMD EPYC, Intel Xeon).", "HSE06 single point, 4 runs (162 atoms): 402 to 919 s each on 16 vCPUs (AMD EPYC, Intel Xeon)."]}